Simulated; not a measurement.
{"formula": "AlVTe2O8", "space_group": "P2_1/c", "property": "the band gap in LAK, TASK, mTASK or HLE17, semilocal stand-ins for a hybrid", "method": {"name": "a meta-GGA made for gaps, starting from the crystal as relaxed in r²SCAN+rVV10", "program": "VASP 6.6.1", "settings": {"functional": "TASK"}, "run_in": "TASK", "in_general": "Each meta-GGA is self-consistent on the ground state's structure and magnetic order, without spin–orbit coupling. Against measured gaps, our mean signed errors for s–p semiconductors and for insulators over 4.5 eV were: TASK +0.1 and −0.5 eV, mTASK +0.4 and +0.5, LAK −0.2 and −2.4, HLE17 −0.3 and −1.7, and r²SCAN −0.6 and −2.5. All were low for oxides with empty d shells, and TASK averaged −0.7 in oxides and fluorides. VASP gives the levels, and our own scripts find the band edges. Any check in GPAW calls Libxc through a wrapper of our own for LAK and HLE17, and makes some of its PAW files afresh."}, "values": {"band_gap_in_TASK_in_eV": 3.27, "excess_of_the_least_direct_gap_over_the_band_gap_in_TASK_in_eV": 0.02}, "structure": {"cell": {"a": 7.846, "b": 4.8, "c": 17.574, "beta": 113.23}, "sites": [["Al", "4e", 0.011, 0.2498, 0.1758], ["V", "4e", 0.2766, 0.2272, 0.4288], ["Te", "4e", 0.205, 0.6723, 0.0675], ["Te", "4e", 0.3339, 0.7373, 0.7796], ["O", "4e", 0.0332, 0.0798, 0.5796], ["O", "4e", 0.0989, 0.0449, 0.9008], ["O", "4e", 0.0991, 0.5689, 0.2501], ["O", "4e", 0.2226, 0.5675, 0.8624], ["O", "4e", 0.2342, 0.0769, 0.2148], ["O", "4e", 0.3335, 0.1094, 0.5336], ["O", "4e", 0.3738, 0.6116, 0.1795], ["O", "4e", 0.4522, 0.1234, 0.9196]], "relaxed_in": "r²SCAN+rVV10", "starting_structure": "a measured one from the Crystallography Open Database"}, "notes_on_the_results": {"notes": ["Band gap in TASK, by VASP, on the structure that r²SCAN+rVV10 gave: 3.27 eV, indirect, from a point near k = (0.01, 0.32, −0.01) to the zone-boundary point k = (0.5, 0, 0). The least direct gap is 3.29 eV, at a point near k = (0.44, 0, −0.53). Here k is in the reciprocal axes of the conventional cell.", "Band gap in r²SCAN+rVV10 itself, by our DFT code in the ground state: 2.94 eV, indirect, from a point near k = (0, 0.29, 0) to the zone-boundary point k = (0.5, 0, −0.5)."]}, "run_times": {"this_calculation": ["VASP, TASK ground state and band-edge search (48 atoms, 18 k-points): 63 min on 16 vCPUs (AMD EPYC)."]}}